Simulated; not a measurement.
{"formula": "Na2SrThS4", "space_group": "P2/m", "property": "band gap", "method": {"name": "HSE06, without phonons or spin–orbit coupling, but for the values that name the coupling", "program": "dft", "known_error": "In our tests on 150 semiconductors to which it gave 1 to 4 eV, HSE06 missed the measured gap by 0.3 eV on average, and was up to about 1 eV too narrow in ionic ones."}, "notes": ["HSE06's band edges were sought on its k-mesh, at points where the ground state's bands lie at or near their edges, and where its own levels pointed to a narrower gap. So a place that symmetry doesn't fix is usually taken from those bands, and is only rough.", "The change that spin–orbit coupling makes to the gap is from HSE06 made self-consistent with it.", "Coordinates of k are in the reciprocal axes of the conventional cell."], "values": {"band_gap_eV": 3.2, "gap_type": "indirect", "valence_top_at": "near k = (0.28, 0.06, −0.36)", "conduction_bottom_at": "Γ", "least_direct_gap_eV": 3.25, "least_direct_gap_at": "Γ", "band_gap_with_spin_orbit_eV": 3.2, "gap_type_with_spin_orbit": "indirect, but nearly direct", "least_direct_gap_with_spin_orbit_eV": 3.23}, "structure": {"cell": {"a": 6.973, "b": 4.183, "c": 7.245, "beta": 109.84}, "sites": [["Na", "1a", 0, 0, 0], ["Na", "1f", 0, 0.5, 0.5], ["Sr", "1e", 0.5, 0.5, 0], ["Th", "1g", 0.5, 0, 0.5], ["S", "2m", 0.2617, 0, 0.7349], ["S", "2n", 0.2628, 0.5, 0.2692]], "relaxed_in": "r²SCAN+rVV10", "starting_structure": "a calculated one from the Alexandria database"}, "ground_state": {"method": "r²SCAN+rVV10", "program": "dft", "energy_above_hull_meV_per_atom": 26, "band_gap_eV": 2.71, "band_gap_with_spin_orbit_eV": 2.71, "magnetic_order": "none"}, "run_times": {"this_property": ["HSE06 single point with band energies, 2 runs (8 atoms): 7 s (16 k-points, bands at 1 k-point) and 13 s (48 k-points, bands at 6 k-points) on 16 vCPUs (Intel Xeon).", "HSE06+SOC single point with band energies (8 atoms, 16 k-points, bands at 1 k-point): 18 s on 16 vCPUs (AMD EPYC).", "Together these used 10 vCPU-minutes."]}}